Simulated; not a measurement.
{"formula": "BeAl6O10", "space_group": "P2_1/c", "property": "a structure, formation energy and energy above competing phases from up to four learned potentials", "method": {"name": "a look by learned potentials, starting from the crystal as relaxed in r²SCAN", "program": "UPET 0.3.1; MACE 0.3.16; ASE 3.30", "run_in": "the learned potential PET-MAD", "as_run": ["Learned potentials relaxed the crystal again, with its symmetry kept, so the structure and all values here come from their relaxations and not from DFT's. They give no moments and no gap. This is PET-MAD's structure."], "in_general": "Up to four learned potentials, and not DFT, relax the crystal, its elements and its likeliest competing phases: PET-MAD 1.6 and PET-OMATPES, which learned r²SCAN, and PET-OMat and MACE-MPA-0, which learned PBE. The first that suits it gives the values. None has dispersion or tells magnetic orders apart. For nine in ten dense, nonmagnetic crystals, volume was within 1% of r²SCAN's, and energy above competing phases within 25 meV per atom. ASE relaxes each structure, and our own scripts compare their energies. A gas is taken as a solid, with a fixed correction to r²SCAN's gas in the potentials that learned that functional."}, "notes": ["potential | learned from | space group | volume (Å³ per atom) | formation energy (eV per atom) | height above the lowest mixture (meV per atom)", "Fixed settings of the potentials' relaxations of a crystal and its competing phases, unless a run says otherwise: BFGS moves the atoms and the cell together, in steps of up to 0.15 Å, until the forces are under 0.003 eV/Å or ten energies in a row lie within 0.04 meV per atom. It stops after 300 steps, or fewer in a cell of over 20 atoms, and has then settled only if its energy moved by under 2 meV per atom in the last fifth of those steps."], "values": {"volume_in_a_learned_potential_at_its_own_relaxed_structure_in_Å³_per_atom": 8.66, "formation_energy_in_a_learned_potential_at_its_own_relaxed_structures_in_eV_per_atom": -3.273, "energy_above_competing_phases_in_a_learned_potential_at_its_own_relaxed_structures_in_meV_per_atom": 3}, "structure": {"cell": {"a": 8.923, "b": 13.818, "c": 9.552, "beta": 90.03}, "sites": [["Be", "4e", 0.156, 0.1443, 0.1255], ["Be", "4e", 0.344, 0.6453, 0.3723], ["Al", "4e", 0.0585, 0.1493, 0.459], ["Al", "4e", 0.1228, 0.6407, 0.5449], ["Al", "4e", 0.1291, 0.5412, 0.28], ["Al", "4e", 0.1299, 0.7484, 0.2942], ["Al", "4e", 0.1402, 0.5421, 0.8069], ["Al", "4e", 0.1454, 0.1557, 0.7903], ["Al", "4e", 0.3538, 0.6552, 0.039], ["Al", "4e", 0.3654, 0.0397, 0.0301], ["Al", "4e", 0.3657, 0.0426, 0.5582], ["Al", "4e", 0.3702, 0.2483, 0.0455], ["Al", "4e", 0.3768, 0.1405, 0.2949], ["Al", "4e", 0.4433, 0.6489, 0.7056], ["O", "4e", 0.0005, 0.0591, 0.852], ["O", "4e", 0.0046, 0.7433, 0.6311], ["O", "4e", 0.0078, 0.0497, 0.3624], ["O", "4e", 0.0087, 0.6555, 0.8689], ["O", "4e", 0.0193, 0.6465, 0.3765], ["O", "4e", 0.2415, 0.6489, 0.7108], ["O", "4e", 0.245, 0.0558, 0.7095], ["O", "4e", 0.2452, 0.15, 0.9706], ["O", "4e", 0.2444, 0.2378, 0.2057], ["O", "4e", 0.2486, 0.5558, 0.4472], ["O", "4e", 0.2488, 0.0536, 0.1996], ["O", "4e", 0.2533, 0.651, 0.2184], ["O", "4e", 0.255, 0.7384, 0.4544], ["O", "4e", 0.2586, 0.5521, 0.9607], ["O", "4e", 0.2601, 0.1499, 0.4609], ["O", "4e", 0.4805, 0.1485, 0.1283], ["O", "4e", 0.4921, 0.1534, 0.6201], ["O", "4e", 0.4935, 0.5497, 0.6083], ["O", "4e", 0.4955, 0.2432, 0.383], ["O", "4e", 0.4975, 0.5592, 0.1049]], "relaxed_in": "r²SCAN", "starting_structure": "a measured one from the Crystallography Open Database"}, "notes_on_the_results": {"notes": ["Learned potentials relaxed the crystal again, with its symmetry kept, so the structure and all values here come from their relaxations and not from DFT's. They give no moments and no gap. This is PET-MAD's structure.", "Relaxed BeAl₆O₁₀: space group P2_1/c, 136 atoms in the primitive cell, 8.66 Å³ per atom, 3.73 g/cm³", "{\"group\": \"P2_1/c\", \"cell\": {\"a\": 8.922, \"b\": 13.823, \"c\": 9.554, \"beta\": 90.03}, \"sites\": [[\"Be\", \"4e\", 0.156, 0.1444, 0.1253], [\"Be\", \"4e\", 0.3439, 0.6456, 0.3723], [\"Al\", \"4e\", 0.0584, 0.1494, 0.4591], [\"Al\", \"4e\", 0.1226, 0.6405, 0.5448], [\"Al\", \"4e\", 0.1293, 0.5412, 0.2799], [\"Al\", \"4e\", 0.1301, 0.7484, 0.2941], [\"Al\", \"4e\", 0.1403, 0.5419, 0.8068], [\"Al\", \"4e\", 0.1456, 0.1557, 0.7903], [\"Al\", \"4e\", 0.3535, 0.6552, 0.039], [\"Al\", \"4e\", 0.3653, 0.0397, 0.0302], [\"Al\", \"4e\", 0.3659, 0.0426, 0.558], [\"Al\", \"4e\", 0.37, 0.2483, 0.0454], [\"Al\", \"4e\", 0.3768, 0.1406, 0.2947], [\"Al\", \"4e\", 0.4433, 0.649, 0.7057], [\"O\", \"4e\", 0.0006, 0.0588, 0.8522], [\"O\", \"4e\", 0.0046, 0.7431, 0.6308], [\"O\", \"4e\", 0.0075, 0.0497, 0.3628], [\"O\", \"4e\", 0.0087, 0.6553, 0.8685], [\"O\", \"4e\", 0.0193, 0.6466, 0.3763], [\"O\", \"4e\", 0.2415, 0.6488, 0.7107], [\"O\", \"4e\", 0.2452, 0.0558, 0.7096], [\"O\", \"4e\", 0.245, 0.1499, 0.9707], [\"O\", \"4e\", 0.2441, 0.2377, 0.2056], [\"O\", \"4e\", 0.2489, 0.5558, 0.447], [\"O\", \"4e\", 0.2486, 0.0537, 0.1995], [\"O\", \"4e\", 0.2535, 0.6511, 0.2184], [\"O\", \"4e\", 0.2553, 0.7384, 0.4543], [\"O\", \"4e\", 0.2584, 0.552, 0.9608], [\"O\", \"4e\", 0.2602, 0.1499, 0.4609], [\"O\", \"4e\", 0.4805, 0.1486, 0.1281], [\"O\", \"4e\", 0.4921, 0.1532, 0.6198], [\"O\", \"4e\", 0.4937, 0.5496, 0.6085], [\"O\", \"4e\", 0.4954, 0.2431, 0.3828], [\"O\", \"4e\", 0.4976, 0.5591, 0.1051]]}", "Neighbours: Be1 and Be2 have 4 O at 1.56 to 1.70 Å [BeO₄ tetrahedron, angles 97 to 122°]. Al1 and Al12 have 4 O at 1.72 to 1.81 Å [AlO₄ tetrahedron, angles 106 to 117°]. Al2, Al3, Al4, Al8, Al10 and Al11 have 6 O at 1.82 to 2.05 Å [AlO₆ octahedron, uneven bonds, angles 79 to 104°]. Al5, Al6, Al7 and Al9 have 6 O at 1.81 to 2.05 Å [AlO₆ octahedron, uneven bonds, angles 77 to 105°]. O1, O2, O4, O17, O19 and O20 have 4 Al at 1.75 to 2.05 Å. O3 and O18 have 3 Al at 1.72 to 1.84 Å. O5, O8, O9, O10, O11, O12, O13 and O16 have 1 Be at 1.56 to 1.70 Å and 3 Al at 1.84 to 2.05 Å. O6 and O15 have 4 Al at 1.80 to 1.99 Å. O7 and O14 have 3 Al at 1.81 to 1.87 Å. The shortest Be–Al distance is 2.49 Å and Al–Al 2.71 Å.", "PET-MAD | r²SCAN | P2_1/c | 8.66 | −3.273 | 3", "PET-OMATPES | r²SCAN | P2_1/c | 8.63 | −3.285 | 6", "PET-OMat | PBE | P2_1/c | 8.93 | −2.986 | 0", "MACE-MPA-0 | PBE | P2_1/c | 8.93 | −2.938 | −1", "Each potential's energies are on its own scale. It relaxed the elements too, and the listed phases that were likeliest to compete: 4 compounds of other formulas. In PET-MAD the energy above these competing phases is 3 meV per atom, which is the height above the mixture.", "In each potential, the lowest mixture is 59% Al₂O₃ (from the Materials Project, space group R-3c) and 41% BeAl₂O₄ (from the Materials Project, space group Pnma), by atoms.", "Relaxing the crystal took 11 steps in PET-MAD, 13 steps in PET-OMATPES (from PET-MAD's result), 17 steps in PET-OMat and 17 steps in MACE-MPA-0."]}, "run_times": {"this_calculation": ["The learned potentials MACE-MPA-0, PET-MAD, PET-OMat and PET-OMATPES, relaxation in each, 3 runs (136 atoms): 1.7 to 2.4 min each on 16 vCPUs, summing to 5.9 min.", "The learned potentials MACE-MPA-0, PET-MAD, PET-OMat and PET-OMATPES, relaxation in each, 7 runs: from 16 s (1 atom) to 48 s (8 atoms) on 4 vCPUs, summing to 3.5 min.", "Together these used 1.8 vCPU-hours."]}}